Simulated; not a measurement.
{"formula": "WRh2Pd4", "space_group": "C2/m", "property": "electric field gradients and quadrupole couplings", "method": {"name": "r²SCAN", "program": "our DFT code", "known_error": "In our tests on 74 crystals, 83 quadrupole couplings of various elements lay typically 10% from the measured ones, and within 25% four times in five, though small ones can be far off."}, "notes": ["The gradients are for atoms at rest. Vzz is the tensor's principal value of largest size. A coupling is the size of eQVzz/h, for the isotope's tabulated quadrupole moment Q (Stone, IAEA, INDC(NDS)-0833, 2021). A site's number counts its element's sites in the structure's order.", "Spin–orbit coupling is left out, which can move the gradients at and beside W. In our tests it moved some heavy elements' by next to nothing, and Bi's in Bi₂Se₃ by over half.", "We haven't compared a gradient at W with measurement, so the known error doesn't cover it."], "caution": "Some of these results are doubtful; see the notes after them.", "structure": {"cell": {"a": 8.615, "b": 3.848, "c": 6.221, "beta": 98.67}, "sites": [["W", "2a", 0, 0, 0], ["Rh", "4i", 0.2911, 0, 0.8692], ["Pd", "4i", 0.1448, 0, 0.4206], ["Pd", "4i", 0.4305, 0, 0.283]], "relaxed_in": "r²SCAN", "starting_structure": "a calculated one from the Alexandria database"}, "values": {"sites": {"W": {"Vzz_1e21_V_per_m2": 7.31, "asymmetry": 0.32}, "Rh": {"Vzz_1e21_V_per_m2": -2.33, "asymmetry": 0.37}, "Pd1": {"Vzz_1e21_V_per_m2": 4.05, "asymmetry": 0.01, "Vzz_axis": "along its bonds to Rh and W", "isotope": "105Pd", "quadrupole_coupling_size_MHz": 64.7, "highest_NQR_line_MHz": 19.4}, "Pd2": {"Vzz_1e21_V_per_m2": -3.97, "asymmetry": 0.5, "Vzz_axis": "at 41° to its shortest bond (to Rh)", "isotope": "105Pd", "quadrupole_coupling_size_MHz": 63.3, "highest_NQR_line_MHz": 18.2}}}, "ground_state": {"method": "r²SCAN", "program": "our DFT code", "energy_above_hull_meV_per_atom": 62, "magnetic_order": "none"}, "notes_on_the_results": {"notes": ["By Löwdin's projections, Pd1's d orbitals hold 9.26 electrons, and dxy + dx²−y² − (dxz + dyz)/2 − dz² is +0.09, with z along the axis of Vzz; Pd2's d orbitals hold 9.23 electrons, and dxy + dx²−y² − (dxz + dyz)/2 − dz² is −0.05, with z along the axis of Vzz. These counts move charge from anions to cations, so they compare only between sites with like neighbours, and to about 0.03 electron. A positive imbalance makes Vzz more positive, but uneven p orbitals, which aren't counted, often outweigh it.", "The gradient at Pd1 and Pd2 is what is left of large parts that cancel. In our repeats of gradients over 0.3 × 10²¹ V/m² that passed our other checks, our DFT code's and VASP's sizes differed by over a quarter at 3 of 36 sites of Pd and 12 of 55 of Pt.", "At W and Rh, a coarser mesh of k-points may change the gradient by up to a quarter, or by 0.04 × 10²¹ V/m² where it is small."]}, "run_times": {"this_property": ["Our DFT code, r²SCAN single point with electric field gradients, 2 runs (7 atoms): 18 s (1,920 k-points) and 39 s (4,032 k-points) on 16 vCPUs (AMD EPYC).", "Our DFT code, r²SCAN single point (7 atoms, 972 k-points): 16 s on 16 vCPUs (AMD EPYC).", "Together these used 19 vCPU-minutes."]}}